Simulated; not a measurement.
{"material": "amorphous Ga₀.₈Al₀.₂O₁.₅ on GaN", "family": "amorphous insulators on GaN and silicon carbide", "design": {"channel": "GaN", "host": "Ga", "guest": "Al", "share": 0.2, "nitrogen": 0}, "what": "one periodic stack of amorphous Ga₀.₈Al₀.₂O₁.₅ and GaN(0001), with two interfaces", "formula": "Al10Ga160H18N120O84", "method": "Quenched from the melt with the learned potential PET-MAD, and partly relaxed in r²SCAN with the channel's inner planes held. The barriers use this stack's line-up, HSE06 edges for the channel, and dielectric-dependent PBE0 edges for the vibrating glass. The channel is two mirrored halves, whose backs are capped with hydrogen and face each other across a gap.", "check_against_measurements": {"summary": "Barriers for holes were compared with 18 photoemission values from three groups, mostly of simple oxides on GaN. A change of insulator within one group's values was 0.63 eV off, against 1.03 eV for predicting no change, but among the metal oxides alone it was hardly better than predicting no change. Barriers for electrons failed the same check (1.6 eV off, no better than no change), and oxynitrides, the interface's own dipole and the other properties are unchecked.", "properties": {"barrier for holes": {"bar": "missed, with an error in a change of 0.63 eV, where 0.5 was allowed and predicting no change gives 1.03", "least_change_taken_as_resolved": "0.65 eV"}}, "failed": {"barrier for electrons": "an error in a change of 1.63 eV, against a bar of 0.50 and 1.60 for predicting no change"}}, "known_limit": "Against 12 measured cases on GaN and SiC, ten of this method's conduction edges were within about 0.8 eV, as often high as low. MgO's was about 3 eV too low, and that of an oxide of Al and Ti 1.5 eV too high. So a change in the barrier for electrons between insulators was no better than predicting none.", "caveats": ["By our own rule, a cell is partly crystallised if its cations' strongest Bragg peak is over half a perfect crystal's. Glassy ones have 0.15 to 0.4 of it, and some lie between.", "The hybrid's gaps of these glasses can miss those of real films by about 2 eV either way. Silica's is 9.9 eV against a measured 8.9 (Afanas'ev and Stesmans, 2000), and MgO's barriers on GaN are 2.3 eV for holes and 0.1 for electrons, against a measured 1.2 and 2.8 (Supardan and colleagues, 2019)."], "against_photoemission": "This very pair wasn't compared. In the check's Ga₂O₃ on GaN, the insulator's conduction edge over the channel's valence edge is 0.38 eV below one group's measured value, and the barrier for holes is within 0.1 eV of one group's measured value. This design may miss by another amount.", "quench_ps": 14.4, "partly_crystallised": false, "strongest_bragg_peak_of_the_cations": 0.219, "barriers_ev": {"electrons": 0.179, "holes": 1.679}, "r2scan_gap_at_one_k_point_ev": 1.67, "largest_force_left_ev_angstrom": 0.119, "structure_from_learned_potential": {"lattice_angstrom": [[9.567, 5.524, 0.0], [-9.567, 5.524, 0.0], [0.0, 0.0, 45.74]], "sites_fractional": [["Ga", 0.9961, 0.4988, 0.6123], ["Ga", 0.1664, 0.8281, 0.6135], ["Ga", 0.0025, 0.9977, 0.6159], ["Ga", 0.1671, 0.3348, 0.6121], ["Ga", 0.3342, 0.6667, 0.6118], ["Ga", 0.3331, 0.1624, 0.6167], ["Ga", 0.502, 0.4935, 0.6138], ["Ga", 0.6657, 0.8288, 0.616], ["Ga", 0.4996, 0.9943, 0.6135], ["Ga", 0.6657, 0.325, 0.6145], ["Ga", 0.8293, 0.6609, 0.6153], ["Ga", 0.8322, 0.1632, 0.6119], ["N", 0.165, 0.6634, 0.598], ["N", 0.333, 0.9974, 0.6004], ["N", 0.169, 0.1663, 0.6009], ["N", 0.3362, 0.4989, 0.5997], ["N", 0.5015, 0.8303, 0.5991], ["N", 0.4986, 0.324, 0.5998], ["N", 0.6655, 0.6634, 0.6], ["N", 0.8353, 0.9957, 0.6005], ["N", 0.665, 0.1598, 0.5989], ["N", 0.8279, 0.4932, 0.5994], ["N", 0.9997, 0.8315, 0.6007], ["N", 0.998, 0.3319, 0.5986], ["Ga", 0.1663, 0.6666, 0.5562], ["Ga", 0.3334, 0.0001, 0.5575], ["Ga", 0.1674, 0.1659, 0.5576], ["Ga", 0.3343, 0.5, 0.5568], ["Ga", 0.501, 0.8334, 0.5568], ["Ga", 0.4996, 0.3314, 0.5574], ["Ga", 0.6667, 0.6665, 0.5575], ["Ga", 0.8336, 0.9986, 0.5575], ["Ga", 0.6663, 0.166, 0.5566], ["Ga", 0.8321, 0.4991, 0.557], ["Ga", 0.9996, 0.8331, 0.5576], ["Ga", 0.9996, 0.3334, 0.5563], ["N", 0.0, 0.5, 0.5426], ["N", 0.1667, 0.8333, 0.5426], ["N", 0.0, 0.0, 0.5426], ["N", 0.1667, 0.3333, 0.5426], ["N", 0.3333, 0.6667, 0.5426], ["N", 0.3333, 0.1667, 0.5426], ["N", 0.5, 0.5, 0.5426], ["N", 0.6667, 0.8333, 0.5426], ["N", 0.5, 0.0, 0.5426], ["N", 0.6667, 0.3333, 0.5426], ["N", 0.8333, 0.6667, 0.5426], ["N", 0.8333, 0.1667, 0.5426], ["Ga", 0.0, 0.5, 0.4998], ["Ga", 0.1667, 0.8333, 0.4998], ["Ga", 0.0, 0.0, 0.4998], ["Ga", 0.1667, 0.3333, 0.4998], ["Ga", 0.3333, 0.6667, 0.4998], ["Ga", 0.3333, 0.1667, 0.4998], ["Ga", 0.5, 0.5, 0.4998], ["Ga", 0.6667, 0.8333, 0.4998], ["Ga", 0.5, 0.0, 0.4998], ["Ga", 0.6667, 0.3333, 0.4998], ["Ga", 0.8333, 0.6667, 0.4998], ["Ga", 0.8333, 0.1667, 0.4998], ["N", 0.1667, 0.6667, 0.4859], ["N", 0.3333, 1.0, 0.4859], ["N", 0.1667, 0.1667, 0.4859], ["N", 0.3333, 0.5, 0.4859], ["N", 0.5, 0.8333, 0.4859], ["N", 0.5, 0.3333, 0.4859], ["N", 0.6667, 0.6667, 0.4859], ["N", 0.8333, 1.0, 0.4859], ["N", 0.6667, 0.1667, 0.4859], ["N", 0.8333, 0.5, 0.4859], ["N", 0.0, 0.8333, 0.4859], ["N", 1.0, 0.3333, 0.4859], ["Ga", 0.1667, 0.6667, 0.4431], ["Ga", 0.3333, 1.0, 0.4431], ["Ga", 0.1667, 0.1667, 0.4431], ["Ga", 0.3333, 0.5, 0.4431], ["Ga", 0.5, 0.8333, 0.4431], ["Ga", 0.5, 0.3333, 0.4431], ["Ga", 0.6667, 0.6667, 0.4431], ["Ga", 0.8333, 1.0, 0.4431], ["Ga", 0.6667, 0.1667, 0.4431], ["Ga", 0.8333, 0.5, 0.4431], ["Ga", 0.0, 0.8333, 0.4431], ["Ga", 1.0, 0.3333, 0.4431], ["N", 0.0, 0.5, 0.4291], ["N", 0.1667, 0.8333, 0.4291], ["N", 0.0, 0.0, 0.4291], ["N", 0.1667, 0.3333, 0.4291], ["N", 0.3333, 0.6667, 0.4291], ["N", 0.3333, 0.1667, 0.4291], ["N", 0.5, 0.5, 0.4291], ["N", 0.6667, 0.8333, 0.4291], ["N", 0.5, 0.0, 0.4291], ["N", 0.6667, 0.3333, 0.4291], ["N", 0.8333, 0.6667, 0.4291], ["N", 0.8333, 0.1667, 0.4291], ["Ga", 0.0, 0.5, 0.3863], ["Ga", 0.1667, 0.8333, 0.3863], ["Ga", 0.0, 0.0, 0.3863], ["Ga", 0.1667, 0.3333, 0.3863], ["Ga", 0.3333, 0.6667, 0.3863], ["Ga", 0.3333, 0.1667, 0.3863], ["Ga", 0.5, 0.5, 0.3863], ["Ga", 0.6667, 0.8333, 0.3863], ["Ga", 0.5, 0.0, 0.3863], ["Ga", 0.6667, 0.3333, 0.3863], ["Ga", 0.8333, 0.6667, 0.3863], ["Ga", 0.8333, 0.1667, 0.3863], ["N", 0.1667, 0.6667, 0.3723], ["N", 0.3333, 1.0, 0.3723], ["N", 0.1667, 0.1667, 0.3723], ["N", 0.3333, 0.5, 0.3723], ["N", 0.5, 0.8333, 0.3723], ["N", 0.5, 0.3333, 0.3723], ["N", 0.6667, 0.6667, 0.3723], ["N", 0.8333, 1.0, 0.3723], ["N", 0.6667, 0.1667, 0.3723], ["N", 0.8333, 0.5, 0.3723], ["N", 0.0, 0.8333, 0.3723], ["N", 1.0, 0.3333, 0.3723], ["H", 0.3333, 1.0, 0.35], ["H", 0.1667, 0.1667, 0.35], ["H", 0.3333, 0.5, 0.35], ["H", 0.5, 0.8333, 0.35], ["H", 0.6667, 0.6667, 0.35], ["H", 0.6667, 0.1667, 0.35], ["H", 0.8333, 0.5, 0.35], ["H", 0.0, 0.8333, 0.35], ["H", 1.0, 0.3333, 0.35], ["Ga", 0.009, 0.5026, 0.001], ["Ga", 0.1698, 0.8322, 0.001], ["Ga", 0.0062, 0.0013, 0.002], ["Ga", 0.1708, 0.3327, 0.0014], ["Ga", 0.34, 0.6733, 0.9986], ["Ga", 0.3393, 0.1682, 0.0007], ["Ga", 0.5075, 0.4997, 0.9989], ["Ga", 0.6711, 0.831, 0.0012], ["Ga", 0.5062, 0.9981, 0.0009], ["Ga", 0.6691, 0.3289, 0.9994], ["Ga", 0.8348, 0.6672, 0.9992], ["Ga", 0.8362, 0.1687, 0.0006], ["N", 0.1731, 0.6687, 0.0149], ["N", 0.3375, 0.0001, 0.0132], ["N", 0.1729, 0.1679, 0.0151], ["N", 0.3396, 0.5029, 0.0117], ["N", 0.5053, 0.8322, 0.0152], ["N", 0.505, 0.3338, 0.0142], ["N", 0.6698, 0.6635, 0.0147], ["N", 0.8381, 0.0019, 0.0135], ["N", 0.6705, 0.1666, 0.015], ["N", 0.8371, 0.4996, 0.012], ["N", 0.0018, 0.8315, 0.0145], ["N", 0.0041, 0.3334, 0.0148], ["Ga", 0.168, 0.6671, 0.057], ["Ga", 0.3341, 0.0001, 0.0566], ["Ga", 0.1678, 0.167, 0.0573], ["Ga", 0.3349, 0.5014, 0.0558], ["Ga", 0.5003, 0.8327, 0.057], ["Ga", 0.5009, 0.3338, 0.0567], ["Ga", 0.667, 0.6659, 0.0569], ["Ga", 0.8336, 0.0004, 0.0567], ["Ga", 0.6672, 0.167, 0.0571], ["Ga", 0.8336, 0.5, 0.0559], ["Ga", 0.9999, 0.8325, 0.0569], ["Ga", 0.0003, 0.3332, 0.0571], ["N", 0.0, 0.5, 0.0708], ["N", 0.1667, 0.8333, 0.0708], ["N", 0.0, 0.0, 0.0708], ["N", 0.1667, 0.3333, 0.0708], ["N", 0.3333, 0.6667, 0.0708], ["N", 0.3333, 0.1667, 0.0708], ["N", 0.5, 0.5, 0.0708], ["N", 0.6667, 0.8333, 0.0708], ["N", 0.5, 0.0, 0.0708], ["N", 0.6667, 0.3333, 0.0708], ["N", 0.8333, 0.6667, 0.0708], ["N", 0.8333, 0.1667, 0.0708], ["Ga", 0.0, 0.5, 0.1136], ["Ga", 0.1667, 0.8333, 0.1136], ["Ga", 0.0, 0.0, 0.1136], ["Ga", 0.1667, 0.3333, 0.1136], ["Ga", 0.3333, 0.6667, 0.1136], ["Ga", 0.3333, 0.1667, 0.1136], ["Ga", 0.5, 0.5, 0.1136], ["Ga", 0.6667, 0.8333, 0.1136], ["Ga", 0.5, 0.0, 0.1136], ["Ga", 0.6667, 0.3333, 0.1136], ["Ga", 0.8333, 0.6667, 0.1136], ["Ga", 0.8333, 0.1667, 0.1136], ["N", 0.1667, 0.6667, 0.1276], ["N", 0.3333, 1.0, 0.1276], ["N", 0.1667, 0.1667, 0.1276], ["N", 0.3333, 0.5, 0.1276], ["N", 0.5, 0.8333, 0.1276], ["N", 0.5, 0.3333, 0.1276], ["N", 0.6667, 0.6667, 0.1276], ["N", 0.8333, 1.0, 0.1276], ["N", 0.6667, 0.1667, 0.1276], ["N", 0.8333, 0.5, 0.1276], ["N", 0.0, 0.8333, 0.1276], ["N", 1.0, 0.3333, 0.1276], ["Ga", 0.1667, 0.6667, 0.1703], ["Ga", 0.3333, 1.0, 0.1703], ["Ga", 0.1667, 0.1667, 0.1703], ["Ga", 0.3333, 0.5, 0.1703], ["Ga", 0.5, 0.8333, 0.1703], ["Ga", 0.5, 0.3333, 0.1703], ["Ga", 0.6667, 0.6667, 0.1703], ["Ga", 0.8333, 1.0, 0.1703], ["Ga", 0.6667, 0.1667, 0.1703], ["Ga", 0.8333, 0.5, 0.1703], ["Ga", 0.0, 0.8333, 0.1703], ["Ga", 1.0, 0.3333, 0.1703], ["N", 0.0, 0.5, 0.1843], ["N", 0.1667, 0.8333, 0.1843], ["N", 0.0, 0.0, 0.1843], ["N", 0.1667, 0.3333, 0.1843], ["N", 0.3333, 0.6667, 0.1843], ["N", 0.3333, 0.1667, 0.1843], ["N", 0.5, 0.5, 0.1843], ["N", 0.6667, 0.8333, 0.1843], ["N", 0.5, 0.0, 0.1843], ["N", 0.6667, 0.3333, 0.1843], ["N", 0.8333, 0.6667, 0.1843], ["N", 0.8333, 0.1667, 0.1843], ["Ga", 0.0, 0.5, 0.2271], ["Ga", 0.1667, 0.8333, 0.2271], ["Ga", 0.0, 0.0, 0.2271], ["Ga", 0.1667, 0.3333, 0.2271], ["Ga", 0.3333, 0.6667, 0.2271], ["Ga", 0.3333, 0.1667, 0.2271], ["Ga", 0.5, 0.5, 0.2271], ["Ga", 0.6667, 0.8333, 0.2271], ["Ga", 0.5, 0.0, 0.2271], ["Ga", 0.6667, 0.3333, 0.2271], ["Ga", 0.8333, 0.6667, 0.2271], ["Ga", 0.8333, 0.1667, 0.2271], ["N", 0.1667, 0.6667, 0.2411], ["N", 0.3333, 1.0, 0.2411], ["N", 0.1667, 0.1667, 0.2411], ["N", 0.3333, 0.5, 0.2411], ["N", 0.5, 0.8333, 0.2411], ["N", 0.5, 0.3333, 0.2411], ["N", 0.6667, 0.6667, 0.2411], ["N", 0.8333, 1.0, 0.2411], ["N", 0.6667, 0.1667, 0.2411], ["N", 0.8333, 0.5, 0.2411], ["N", 0.0, 0.8333, 0.2411], ["N", 1.0, 0.3333, 0.2411], ["H", 0.3333, 1.0, 0.2634], ["H", 0.1667, 0.1667, 0.2634], ["H", 0.3333, 0.5, 0.2634], ["H", 0.5, 0.8333, 0.2634], ["H", 0.6667, 0.6667, 0.2634], ["H", 0.6667, 0.1667, 0.2634], ["H", 0.8333, 0.5, 0.2634], ["H", 0.0, 0.8333, 0.2634], ["H", 1.0, 0.3333, 0.2634], ["O", 0.9045, 0.5305, 0.71], ["Al", 0.0645, 0.5243, 0.8858], ["Ga", 0.972, 0.732, 0.7349], ["O", 0.5542, 0.4965, 0.7824], ["O", 0.5447, 0.4919, 0.9585], ["O", 0.3507, 0.9421, 0.9017], ["O", 0.1784, 0.1241, 0.7128], ["O", 0.1449, 0.8077, 0.9606], ["O", 0.3089, 0.6652, 0.652], ["O", 0.0425, 0.3569, 0.9062], ["O", 0.2828, 0.6341, 0.7954], ["O", 0.1677, 0.1584, 0.9045], ["O", 0.3443, 0.1953, 0.9599], ["O", 0.594, 0.6373, 0.8442], ["O", 0.6185, 0.4191, 0.8435], ["O", 0.3087, 0.3223, 0.7561], ["Ga", 0.5773, 0.2431, 0.8289], ["O", 0.7106, 0.5929, 0.9013], ["O", 0.1228, 0.4342, 0.8586], ["Ga", 0.9967, 0.1735, 0.668], ["Ga", 0.549, 0.4718, 0.8766], ["O", 0.4485, 0.7909, 0.6995], ["O", 0.3418, 0.0979, 0.7518], ["Al", 0.8775, 0.0711, 0.8437], ["O", 0.2453, 0.6313, 0.9048], ["Ga", 0.4474, 0.1229, 0.8875], ["Ga", 0.0685, 0.1869, 0.7927], ["O", 0.8909, 0.3291, 0.7472], ["O", 0.169, 0.3683, 0.8043], ["O", 0.7781, 0.6194, 0.7442], ["O", 0.8317, 0.6436, 0.6541], ["Al", 0.0907, 0.9945, 0.8772], ["O", 0.8523, 0.7062, 0.8069], ["Ga", 0.5042, 0.2529, 0.6763], ["O", 0.5676, 0.1519, 0.704], ["O", 0.9916, 0.8023, 0.8573], ["Ga", 0.2546, 0.7702, 0.777], ["Al", 0.1606, 0.0679, 0.7509], ["O", 0.1628, 0.0893, 0.7923], ["O", 0.8437, 0.205, 0.9602], ["Ga", 0.9837, 0.6614, 0.6722], ["O", 0.4984, 0.4424, 0.6519], ["O", 0.5239, 0.6844, 0.9178], ["O", 0.9032, 0.0299, 0.8076], ["Ga", 0.1482, 0.2968, 0.8811], ["O", 0.4234, 0.8927, 0.7576], ["Ga", 0.0392, 0.5007, 0.7322], ["O", 0.0182, 0.2491, 0.7043], ["Ga", 0.664, 0.57, 0.8156], ["O", 0.331, 0.1406, 0.6586], ["Ga", 0.1718, 0.9916, 0.683], ["O", 0.5406, 0.9943, 0.9622], ["Ga", 0.2609, 0.0402, 0.8174], ["O", 0.6508, 0.2706, 0.6539], ["O", 0.0595, 0.5064, 0.962], ["O", 0.6567, 0.8178, 0.655], ["O", 0.8363, 0.6954, 0.9585], ["Ga", 0.3033, 0.8024, 0.8764], ["O", 0.724, 0.946, 0.8604], ["Al", 0.627, 0.836, 0.6908], ["O", 0.1471, 0.3001, 0.961], ["O", 0.5373, 0.1008, 0.8544], ["Ga", 0.0136, 0.3373, 0.9447], ["O", 0.0433, 0.0036, 0.9622], ["Ga", 0.5928, 0.9042, 0.7735], ["Ga", 0.5787, 0.7961, 0.8408], ["O", 0.6446, 0.1997, 0.9033], ["O", 0.4315, 0.7463, 0.8663], ["O", 0.6413, 0.2896, 0.9596], ["Ga", 0.6214, 0.6441, 0.7501], ["Ga", 0.4238, 0.0203, 0.7287], ["O", 0.0266, 0.1502, 0.7534], ["Ga", 0.5144, 0.3249, 0.941], ["O", 0.7181, 0.0879, 0.7625], ["O", 0.9937, 0.5278, 0.814], ["O", 0.8312, 0.159, 0.653], ["O", 0.1385, 0.3498, 0.6522], ["Ga", 0.1609, 0.5274, 0.8238], ["O", 0.1744, 0.8206, 0.6542], ["Ga", 0.6799, 0.0799, 0.8787], ["Ga", 0.6642, 0.66, 0.9372], ["Ga", 0.5132, 0.5195, 0.6868], ["O", 0.7331, 0.0164, 0.7038], ["O", 0.8935, 0.4885, 0.8705], ["O", 0.1712, 0.5888, 0.7006], ["Ga", 0.8698, 0.1479, 0.7324], ["O", 0.6167, 0.6829, 0.7082], ["Ga", 0.8718, 0.3785, 0.8387], ["Al", 0.1896, 0.2995, 0.7228], ["O", 0.0235, 0.8109, 0.6986], ["Al", 0.7437, 0.2571, 0.7704], ["O", 0.3291, 0.4528, 0.7005], ["O", 0.4753, 0.2988, 0.9014], ["Al", 0.3894, 0.6127, 0.8926], ["O", 0.012, 0.891, 0.7573], ["O", 0.3493, 0.7196, 0.9592], ["O", 0.0122, 0.5195, 0.653], ["Ga", 0.1775, 0.165, 0.9435], ["O", 0.5599, 0.3947, 0.705], ["O", 0.4314, 0.1929, 0.8049], ["Ga", 0.6709, 0.1419, 0.9393], ["O", 0.0378, 0.1158, 0.8603], ["O", 0.2558, 0.052, 0.8578], ["O", 0.2992, 0.9281, 0.6997], ["Al", 0.1596, 0.512, 0.6658], ["Ga", 0.8811, 0.8668, 0.786], ["O", 0.4427, 0.6319, 0.7527], ["O", 0.5473, 0.8799, 0.811], ["Ga", 0.5381, 0.8405, 0.9401], ["Ga", 0.2984, 0.4817, 0.7741], ["O", 0.1751, 0.4492, 0.7431], ["Ga", 0.3415, 0.6148, 0.7178], ["O", 0.3608, 0.4477, 0.8819], ["O", 0.6339, 0.3158, 0.7557], ["O", 0.4983, 0.9712, 0.6543], ["Ga", 0.007, 0.8359, 0.9444], ["O", 0.1562, 0.6801, 0.8544], ["O", 0.1936, 0.8506, 0.8062], ["O", 0.0333, 0.0334, 0.6568], ["O", 0.6623, 0.9889, 0.9156], ["O", 0.9912, 0.8678, 0.9067], ["Ga", 0.4537, 0.2879, 0.7679], ["Ga", 0.7242, 0.4493, 0.7252], ["Ga", 0.0298, 0.7125, 0.8272], ["Ga", 0.6635, 0.112, 0.6739], ["O", 0.6619, 0.8041, 0.9619], ["O", 0.0281, 0.6347, 0.9121], ["O", 0.8422, 0.2074, 0.8533], ["O", 0.0928, 0.6728, 0.7533], ["Ga", 0.1757, 0.6747, 0.9403], ["Al", 0.3408, 0.8303, 0.6729], ["O", 0.7093, 0.8203, 0.7685], ["Ga", 0.9065, 0.6709, 0.8887], ["O", 0.7387, 0.2908, 0.8084]]}, "structure_after_r2scan": {"lattice_angstrom": [[9.567, 5.524, 0.0], [-9.567, 5.524, 0.0], [0.0, 0.0, 45.74]], "sites_fractional": [["Ga", 0.9942, 0.5002, 0.6119], ["Ga", 0.1646, 0.8296, 0.6128], ["Ga", 0.0008, 0.9997, 0.6153], ["Ga", 0.1653, 0.3364, 0.6119], ["Ga", 0.3322, 0.6681, 0.6115], ["Ga", 0.3316, 0.1641, 0.616], ["Ga", 0.5003, 0.495, 0.6134], ["Ga", 0.6635, 0.8297, 0.6156], ["Ga", 0.4977, 0.9956, 0.6128], ["Ga", 0.664, 0.3266, 0.6138], ["Ga", 0.8277, 0.6625, 0.6145], ["Ga", 0.8301, 0.1643, 0.6115], ["N", 0.1633, 0.6646, 0.5978], ["N", 0.3314, 0.9988, 0.6], ["N", 0.1676, 0.1682, 0.6006], ["N", 0.3344, 0.5003, 0.5996], ["N", 0.4997, 0.8315, 0.5989], ["N", 0.4971, 0.3258, 0.5996], ["N", 0.6636, 0.6644, 0.5998], ["N", 0.8332, 0.9967, 0.6004], ["N", 0.6634, 0.161, 0.5986], ["N", 0.8266, 0.4947, 0.5991], ["N", 0.9983, 0.8333, 0.6005], ["N", 0.9963, 0.3331, 0.5985], ["Ga", 0.1663, 0.6667, 0.556], ["Ga", 0.3334, 0.0003, 0.5572], ["Ga", 0.1673, 0.1662, 0.5574], ["Ga", 0.3342, 0.5002, 0.5567], ["Ga", 0.5009, 0.8334, 0.5566], ["Ga", 0.4995, 0.3315, 0.5571], ["Ga", 0.6666, 0.6666, 0.5573], ["Ga", 0.8335, 0.9986, 0.5574], ["Ga", 0.6661, 0.1661, 0.5564], ["Ga", 0.832, 0.4992, 0.5568], ["Ga", 0.9995, 0.8333, 0.5574], ["Ga", 0.9995, 0.3335, 0.5562], ["N", 0.0, 0.5, 0.5426], ["N", 0.1667, 0.8333, 0.5426], ["N", 0.0, 0.0, 0.5426], ["N", 0.1667, 0.3333, 0.5426], ["N", 0.3333, 0.6667, 0.5426], ["N", 0.3333, 0.1667, 0.5426], ["N", 0.5, 0.5, 0.5426], ["N", 0.6667, 0.8333, 0.5426], ["N", 0.5, 0.0, 0.5426], ["N", 0.6667, 0.3333, 0.5426], ["N", 0.8333, 0.6667, 0.5426], ["N", 0.8333, 0.1667, 0.5426], ["Ga", 0.0, 0.5, 0.4998], ["Ga", 0.1667, 0.8333, 0.4998], ["Ga", 0.0, 0.0, 0.4998], ["Ga", 0.1667, 0.3333, 0.4998], ["Ga", 0.3333, 0.6667, 0.4998], ["Ga", 0.3333, 0.1667, 0.4998], ["Ga", 0.5, 0.5, 0.4998], ["Ga", 0.6667, 0.8333, 0.4998], ["Ga", 0.5, 0.0, 0.4998], ["Ga", 0.6667, 0.3333, 0.4998], ["Ga", 0.8333, 0.6667, 0.4998], ["Ga", 0.8333, 0.1667, 0.4998], ["N", 0.1667, 0.6667, 0.4859], ["N", 0.3333, 1.0, 0.4859], ["N", 0.1667, 0.1667, 0.4859], ["N", 0.3333, 0.5, 0.4859], ["N", 0.5, 0.8333, 0.4859], ["N", 0.5, 0.3333, 0.4859], ["N", 0.6667, 0.6667, 0.4859], ["N", 0.8333, 1.0, 0.4859], ["N", 0.6667, 0.1667, 0.4859], ["N", 0.8333, 0.5, 0.4859], ["N", 0.0, 0.8333, 0.4859], ["N", 1.0, 0.3333, 0.4859], ["Ga", 0.1667, 0.6667, 0.4431], ["Ga", 0.3333, 1.0, 0.4431], ["Ga", 0.1667, 0.1667, 0.4431], ["Ga", 0.3333, 0.5, 0.4431], ["Ga", 0.5, 0.8333, 0.4431], ["Ga", 0.5, 0.3333, 0.4431], ["Ga", 0.6667, 0.6667, 0.4431], ["Ga", 0.8333, 1.0, 0.4431], ["Ga", 0.6667, 0.1667, 0.4431], ["Ga", 0.8333, 0.5, 0.4431], ["Ga", 0.0, 0.8333, 0.4431], ["Ga", 1.0, 0.3333, 0.4431], ["N", 0.0, 0.5, 0.4291], ["N", 0.1667, 0.8333, 0.4291], ["N", 0.0, 0.0, 0.4291], ["N", 0.1667, 0.3333, 0.4291], ["N", 0.3333, 0.6667, 0.4291], ["N", 0.3333, 0.1667, 0.4291], ["N", 0.5, 0.5, 0.4291], ["N", 0.6667, 0.8333, 0.4291], ["N", 0.5, 0.0, 0.4291], ["N", 0.6667, 0.3333, 0.4291], ["N", 0.8333, 0.6667, 0.4291], ["N", 0.8333, 0.1667, 0.4291], ["Ga", 0.0, 0.5, 0.3863], ["Ga", 0.1667, 0.8333, 0.3863], ["Ga", 0.0, 0.0, 0.3863], ["Ga", 0.1667, 0.3333, 0.3863], ["Ga", 0.3333, 0.6667, 0.3863], ["Ga", 0.3333, 0.1667, 0.3863], ["Ga", 0.5, 0.5, 0.3863], ["Ga", 0.6667, 0.8333, 0.3863], ["Ga", 0.5, 0.0, 0.3863], ["Ga", 0.6667, 0.3333, 0.3863], ["Ga", 0.8333, 0.6667, 0.3863], ["Ga", 0.8333, 0.1667, 0.3863], ["N", 0.1667, 0.6667, 0.3723], ["N", 0.3333, 1.0, 0.3723], ["N", 0.1667, 0.1667, 0.3723], ["N", 0.3333, 0.5, 0.3723], ["N", 0.5, 0.8333, 0.3723], ["N", 0.5, 0.3333, 0.3723], ["N", 0.6667, 0.6667, 0.3723], ["N", 0.8333, 1.0, 0.3723], ["N", 0.6667, 0.1667, 0.3723], ["N", 0.8333, 0.5, 0.3723], ["N", 0.0, 0.8333, 0.3723], ["N", 1.0, 0.3333, 0.3723], ["H", 0.3333, 1.0, 0.35], ["H", 0.1667, 0.1667, 0.35], ["H", 0.3333, 0.5, 0.35], ["H", 0.5, 0.8333, 0.35], ["H", 0.6667, 0.6667, 0.35], ["H", 0.6667, 0.1667, 0.35], ["H", 0.8333, 0.5, 0.35], ["H", 0.0, 0.8333, 0.35], ["H", 1.0, 0.3333, 0.35], ["Ga", 0.0062, 0.5047, 0.0007], ["Ga", 0.167, 0.8345, 0.0005], ["Ga", 0.0039, 0.0037, 0.0016], ["Ga", 0.1683, 0.335, 0.0009], ["Ga", 0.3373, 0.6756, 0.9981], ["Ga", 0.3368, 0.1706, 0.0], ["Ga", 0.5053, 0.5018, 0.9985], ["Ga", 0.6682, 0.8329, 0.0008], ["Ga", 0.5036, 0.0003, 0.0007], ["Ga", 0.6663, 0.3308, 0.9989], ["Ga", 0.8322, 0.6696, 0.9986], ["Ga", 0.8335, 0.1708, 1.0], ["N", 0.1707, 0.671, 0.0146], ["N", 0.335, 0.0026, 0.0129], ["N", 0.1711, 0.1703, 0.0148], ["N", 0.3375, 0.5051, 0.0115], ["N", 0.5027, 0.8342, 0.0149], ["N", 0.5027, 0.3358, 0.0138], ["N", 0.6677, 0.6657, 0.0144], ["N", 0.8357, 0.004, 0.0132], ["N", 0.6686, 0.169, 0.0147], ["N", 0.8344, 0.5017, 0.0117], ["N", 0.9993, 0.8336, 0.0142], ["N", 0.0017, 0.3353, 0.0144], ["Ga", 0.1679, 0.6673, 0.0568], ["Ga", 0.3339, 0.0003, 0.0564], ["Ga", 0.1677, 0.1672, 0.0572], ["Ga", 0.3349, 0.5015, 0.0557], ["Ga", 0.5001, 0.833, 0.0569], ["Ga", 0.5008, 0.3339, 0.0565], ["Ga", 0.6669, 0.666, 0.0567], ["Ga", 0.8334, 0.0006, 0.0565], ["Ga", 0.667, 0.167, 0.0569], ["Ga", 0.8333, 0.5002, 0.0558], ["Ga", 0.9997, 0.8325, 0.0568], ["Ga", 0.0001, 0.3333, 0.0569], ["N", 0.0, 0.5, 0.0708], ["N", 0.1667, 0.8333, 0.0708], ["N", 0.0, 0.0, 0.0708], ["N", 0.1667, 0.3333, 0.0708], ["N", 0.3333, 0.6667, 0.0708], ["N", 0.3333, 0.1667, 0.0708], ["N", 0.5, 0.5, 0.0708], ["N", 0.6667, 0.8333, 0.0708], ["N", 0.5, 0.0, 0.0708], ["N", 0.6667, 0.3333, 0.0708], ["N", 0.8333, 0.6667, 0.0708], ["N", 0.8333, 0.1667, 0.0708], ["Ga", 0.0, 0.5, 0.1136], ["Ga", 0.1667, 0.8333, 0.1136], ["Ga", 0.0, 0.0, 0.1136], ["Ga", 0.1667, 0.3333, 0.1136], ["Ga", 0.3333, 0.6667, 0.1136], ["Ga", 0.3333, 0.1667, 0.1136], ["Ga", 0.5, 0.5, 0.1136], ["Ga", 0.6667, 0.8333, 0.1136], ["Ga", 0.5, 0.0, 0.1136], ["Ga", 0.6667, 0.3333, 0.1136], ["Ga", 0.8333, 0.6667, 0.1136], ["Ga", 0.8333, 0.1667, 0.1136], ["N", 0.1667, 0.6667, 0.1276], ["N", 0.3333, 1.0, 0.1276], ["N", 0.1667, 0.1667, 0.1276], ["N", 0.3333, 0.5, 0.1276], ["N", 0.5, 0.8333, 0.1276], ["N", 0.5, 0.3333, 0.1276], ["N", 0.6667, 0.6667, 0.1276], ["N", 0.8333, 1.0, 0.1276], ["N", 0.6667, 0.1667, 0.1276], ["N", 0.8333, 0.5, 0.1276], ["N", 0.0, 0.8333, 0.1276], ["N", 1.0, 0.3333, 0.1276], ["Ga", 0.1667, 0.6667, 0.1703], ["Ga", 0.3333, 1.0, 0.1703], ["Ga", 0.1667, 0.1667, 0.1703], ["Ga", 0.3333, 0.5, 0.1703], ["Ga", 0.5, 0.8333, 0.1703], ["Ga", 0.5, 0.3333, 0.1703], ["Ga", 0.6667, 0.6667, 0.1703], ["Ga", 0.8333, 1.0, 0.1703], ["Ga", 0.6667, 0.1667, 0.1703], ["Ga", 0.8333, 0.5, 0.1703], ["Ga", 0.0, 0.8333, 0.1703], ["Ga", 1.0, 0.3333, 0.1703], ["N", 0.0, 0.5, 0.1843], ["N", 0.1667, 0.8333, 0.1843], ["N", 0.0, 0.0, 0.1843], ["N", 0.1667, 0.3333, 0.1843], ["N", 0.3333, 0.6667, 0.1843], ["N", 0.3333, 0.1667, 0.1843], ["N", 0.5, 0.5, 0.1843], ["N", 0.6667, 0.8333, 0.1843], ["N", 0.5, 0.0, 0.1843], ["N", 0.6667, 0.3333, 0.1843], ["N", 0.8333, 0.6667, 0.1843], ["N", 0.8333, 0.1667, 0.1843], ["Ga", 0.0, 0.5, 0.2271], ["Ga", 0.1667, 0.8333, 0.2271], ["Ga", 0.0, 0.0, 0.2271], ["Ga", 0.1667, 0.3333, 0.2271], ["Ga", 0.3333, 0.6667, 0.2271], ["Ga", 0.3333, 0.1667, 0.2271], ["Ga", 0.5, 0.5, 0.2271], ["Ga", 0.6667, 0.8333, 0.2271], ["Ga", 0.5, 0.0, 0.2271], ["Ga", 0.6667, 0.3333, 0.2271], ["Ga", 0.8333, 0.6667, 0.2271], ["Ga", 0.8333, 0.1667, 0.2271], ["N", 0.1667, 0.6667, 0.2411], ["N", 0.3333, 1.0, 0.2411], ["N", 0.1667, 0.1667, 0.2411], ["N", 0.3333, 0.5, 0.2411], ["N", 0.5, 0.8333, 0.2411], ["N", 0.5, 0.3333, 0.2411], ["N", 0.6667, 0.6667, 0.2411], ["N", 0.8333, 1.0, 0.2411], ["N", 0.6667, 0.1667, 0.2411], ["N", 0.8333, 0.5, 0.2411], ["N", 0.0, 0.8333, 0.2411], ["N", 1.0, 0.3333, 0.2411], ["H", 0.3333, 1.0, 0.2634], ["H", 0.1667, 0.1667, 0.2634], ["H", 0.3333, 0.5, 0.2634], ["H", 0.5, 0.8333, 0.2634], ["H", 0.6667, 0.6667, 0.2634], ["H", 0.6667, 0.1667, 0.2634], ["H", 0.8333, 0.5, 0.2634], ["H", 0.0, 0.8333, 0.2634], ["H", 1.0, 0.3333, 0.2634], ["O", 0.8997, 0.5371, 0.7097], ["Al", 0.0581, 0.5305, 0.8853], ["Ga", 0.9666, 0.7391, 0.7345], ["O", 0.5484, 0.502, 0.7817], ["O", 0.5396, 0.4957, 0.9578], ["O", 0.3432, 0.9479, 0.9012], ["O", 0.1738, 0.1306, 0.7124], ["O", 0.1394, 0.8111, 0.9601], ["O", 0.3041, 0.6693, 0.6516], ["O", 0.0349, 0.3623, 0.9058], ["O", 0.275, 0.6404, 0.7948], ["O", 0.1608, 0.1652, 0.9041], ["O", 0.3393, 0.1989, 0.9591], ["O", 0.5874, 0.6422, 0.8434], ["O", 0.6121, 0.424, 0.8427], ["O", 0.3034, 0.329, 0.7556], ["Ga", 0.571, 0.2475, 0.8285], ["O", 0.7044, 0.5999, 0.9003], ["O", 0.1157, 0.4401, 0.858], ["Ga", 0.9934, 0.1774, 0.6677], ["Ga", 0.5431, 0.4778, 0.8757], ["O", 0.4451, 0.796, 0.6989], ["O", 0.3356, 0.1034, 0.751], ["Al", 0.8697, 0.0773, 0.8433], ["O", 0.2392, 0.636, 0.9043], ["Ga", 0.4403, 0.1283, 0.887], ["Ga", 0.062, 0.1935, 0.7924], ["O", 0.885, 0.3357, 0.7466], ["O", 0.161, 0.3755, 0.8037], ["O", 0.7724, 0.6262, 0.7435], ["O", 0.8285, 0.6459, 0.6534], ["Al", 0.0837, 0.0017, 0.8769], ["O", 0.8458, 0.7128, 0.8062], ["Ga", 0.5019, 0.2583, 0.6758], ["O", 0.5629, 0.1556, 0.7035], ["O", 0.985, 0.8091, 0.8569], ["Ga", 0.2489, 0.778, 0.7767], ["Al", 0.155, 0.0748, 0.7506], ["O", 0.1567, 0.0965, 0.7919], ["O", 0.8382, 0.2065, 0.9595], ["Ga", 0.9806, 0.6667, 0.6718], ["O", 0.4962, 0.4475, 0.6518], ["O", 0.5181, 0.6884, 0.917], ["O", 0.8957, 0.0371, 0.8072], ["Ga", 0.1409, 0.3029, 0.8806], ["O", 0.4179, 0.8978, 0.757], ["Ga", 0.0343, 0.5073, 0.7318], ["O", 0.0134, 0.2547, 0.7039], ["Ga", 0.658, 0.5754, 0.8149], ["O", 0.3289, 0.1443, 0.6581], ["Ga", 0.169, 0.9972, 0.6828], ["O", 0.535, 0.9973, 0.9618], ["Ga", 0.254, 0.0469, 0.817], ["O", 0.6473, 0.2741, 0.6532], ["O", 0.053, 0.5095, 0.9614], ["O", 0.6527, 0.8208, 0.6546], ["O", 0.8307, 0.6995, 0.958], ["Ga", 0.2966, 0.8074, 0.8762], ["O", 0.7167, 0.9515, 0.86], ["Al", 0.6236, 0.8414, 0.6903], ["O", 0.1423, 0.3044, 0.9604], ["O", 0.5292, 0.1044, 0.854], ["Ga", 0.0078, 0.3407, 0.9443], ["O", 0.0385, 0.0076, 0.9617], ["Ga", 0.5873, 0.9106, 0.7732], ["Ga", 0.5719, 0.801, 0.8405], ["O", 0.6368, 0.2037, 0.9031], ["O", 0.4242, 0.7511, 0.8658], ["O", 0.6358, 0.2928, 0.9589], ["Ga", 0.6164, 0.6514, 0.7499], ["Ga", 0.419, 0.0259, 0.7283], ["O", 0.0223, 0.158, 0.753], ["Ga", 0.5095, 0.3291, 0.9404], ["O", 0.7119, 0.0938, 0.7617], ["O", 0.9863, 0.5343, 0.8136], ["O", 0.8273, 0.1612, 0.6526], ["O", 0.1341, 0.3541, 0.6518], ["Ga", 0.1541, 0.5346, 0.8233], ["O", 0.1713, 0.8248, 0.6536], ["Ga", 0.6725, 0.0849, 0.8783], ["Ga", 0.6582, 0.6641, 0.9367], ["Ga", 0.5093, 0.5247, 0.6865], ["O", 0.7307, 0.0219, 0.7032], ["O", 0.8879, 0.4966, 0.87], ["O", 0.1664, 0.5943, 0.7002], ["Ga", 0.8653, 0.1544, 0.732], ["O", 0.612, 0.6884, 0.7078], ["Ga", 0.8646, 0.3852, 0.8384], ["Al", 0.1849, 0.3061, 0.7224], ["O", 0.0183, 0.8168, 0.698], ["Al", 0.7378, 0.2628, 0.7698], ["O", 0.3246, 0.4589, 0.6999], ["O", 0.4707, 0.3053, 0.9007], ["Al", 0.383, 0.6174, 0.8919], ["O", 0.0048, 0.8986, 0.7565], ["O", 0.3435, 0.7212, 0.9587], ["O", 0.0087, 0.5239, 0.6526], ["Ga", 0.1719, 0.169, 0.9431], ["O", 0.5566, 0.4004, 0.7045], ["O", 0.4254, 0.1975, 0.8044], ["Ga", 0.6648, 0.1449, 0.9389], ["O", 0.0306, 0.1224, 0.8596], ["O", 0.2485, 0.059, 0.8575], ["O", 0.2955, 0.933, 0.6992], ["Al", 0.1553, 0.5162, 0.6656], ["Ga", 0.8755, 0.8747, 0.7855], ["O", 0.4373, 0.6376, 0.7523], ["O", 0.5408, 0.8843, 0.8106], ["Ga", 0.5322, 0.8438, 0.9397], ["Ga", 0.2924, 0.488, 0.7737], ["O", 0.1701, 0.4556, 0.7425], ["Ga", 0.337, 0.6206, 0.7173], ["O", 0.3541, 0.4531, 0.8805], ["O", 0.6276, 0.3213, 0.7553], ["O", 0.4945, 0.9749, 0.6537], ["Ga", 0.0016, 0.84, 0.944], ["O", 0.1498, 0.6869, 0.854], ["O", 0.1853, 0.8576, 0.8054], ["O", 0.0323, 0.0391, 0.6562], ["O", 0.6544, 0.9918, 0.9149], ["O", 0.9864, 0.8748, 0.9064], ["Ga", 0.4468, 0.2925, 0.7675], ["Ga", 0.7196, 0.455, 0.7251], ["Ga", 0.0233, 0.7195, 0.8268], ["Ga", 0.6594, 0.1161, 0.6734], ["O", 0.6563, 0.8076, 0.9613], ["O", 0.0237, 0.6422, 0.9117], ["O", 0.8342, 0.2136, 0.8528], ["O", 0.0893, 0.681, 0.7524], ["Ga", 0.1698, 0.6779, 0.9399], ["Al", 0.3372, 0.8352, 0.6725], ["O", 0.7049, 0.8287, 0.7676], ["Ga", 0.9013, 0.6781, 0.8884], ["O", 0.7327, 0.2964, 0.8078]]}, "definitions": "The barrier for holes is the channel's valence edge less the insulator's, and that for electrons is the insulator's conduction edge less the channel's. By our own rule, the glass's valence edge passes over one filled level for every 20 anions, which in oxides usually puts it 0.2 to 0.7 eV under the highest, and with nitrogen can put it further. Its conduction edge passes over up to as many empty levels that are spread over fewer than ten atoms.", "run_times": ["r²SCAN and HSE06 on the channel's crystal (4 atoms): 11 s on 16 vCPUs (Intel Xeon).", "melt, quench and vibrations of the glass with PET-MAD, 6 runs (125 atoms): 2,249 to 2,821 s each on 4 vCPUs (AMD EPYC).", "r²SCAN relaxation of the glass in the DFT code, 6 runs (125 atoms): 115 to 425 s each on 16 vCPUs (AMD EPYC, Intel Xeon).", "levels of the glass in the DFT code, once with HSE06 and twice with dielectric-dependent PBE0, 6 runs (125 atoms): 427 to 849 s each on 16 vCPUs (AMD EPYC, Intel Xeon).", "melt and quench of the insulator on the channel with PET-MAD, 10 runs (302 atoms): 1,309 to 2,416 s each on 16 vCPUs (AMD EPYC, Intel Xeon).", "r²SCAN relaxation of the stack in the DFT code, 10 runs (392 atoms): 257 to 1,077 s each on 16 vCPUs (AMD EPYC, Intel Xeon)."]}